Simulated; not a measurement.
{"series": "Wet etching of In(OH)₂(H₂O)–OIn(OH)₂(H₂O), with 3 further water molecules", "what_changes": "the etchant", "about": "These values are gathered from the members' own records, and the series may have further members that aren't given here. A pair of members is compared in the methods that have both. The methods disagree on it if two put it in opposite orders, each by more than any stated margin, and it's otherwise too close to tell if one is within that margin. Signs are counted likewise. A percentage is null where the mean size is within the margin. Agreement between methods doesn't show that they're right.", "quantities": [{"quantity": "the free-energy barrier at 25 °C, in kJ/mol, as the largest rise from the separate reactants, their complex or an intermediate", "methods_and_checks": ["Each cluster is a free molecule, whose name gives the bond that breaks after a dash, or as atoms 1 and 2 of its SMILES, and one step's rate isn't a film's etch rate. The functionals' values are def2-TZVPD single points by PySCF 2.15.1, in SMD water unless another continuum is named, on B3LYP-D4's structures, which a learned potential proposed, and with B3LYP-D4's vibrations. Any CCSD(T) is Psi4 1.11's DLPNO, with MP2's correction to the basis limit and ωB97M-V's solvation. The separate reactants are the cluster alone, and the etchant with its waters, each at 1 mol/L but for water, which is pure. Every method's barrier is along the path whose top is the lowest found by ωB97M-V, though it may start from a minimum beside that path, and every method's highest free energy is on that same path, which needn't be the lowest by the other methods. These calculations missed their check against measurements. ωB97M-V's barriers are 13 kJ/mol (17%) off on average for molecules in water, and order 49 of 53 clearly different pairs rightly, but its differences are about as far off as the measured ones are large. Against films' etch rates it's 27 kJ/mol (30%) off for Si, Ge and their compounds, and 44 (54%) too low for metals' oxides. It orders only 24 of 35 clear pairs of films rightly, and wrongly makes nitride faster than silica in dilute HF, and Ge slower than Si in H₂O₂.", "A metal starts with at most four neighbours here, fewer than it has in many solids, and so may react far more easily than its film. Its levels include its uptake of water, which is taken to be fast, so they aren't like for like with a nonmetal's. It can take up only the case's own few waters, which it shares with any second metal, so it may still have too few.", {"for": ["OH⁻", "H₃O⁺ (hydrolysis)", "water, helped by NH₃"], "about": "Water's own path also runs in such a bath, so a barrier above water's doesn't mean that this etchant slows the step."}, {"for": ["two HF", "HF with H₃O⁺", "HF₂⁻ with NH₄⁺", "H₂SO₄", "HCl", "HBr"], "about": "The etchant's parts start together, and the cost of bringing them together from a dilute bath is left out."}], "members": [{"member": "water", "note": "Hydrolysis. The cluster's form has OH(In) and OH(In)(In) in place of the named form's O(In)(In) and OH₂(In), since none was found that is clearly lower by ωB97M-V.", "ωB97M-V": 31.7, "PBE0-D3(BJ)": 25.1, "r²SCAN-D4": 28.3, "LC-ωPBE-D3(BJ)": 29.1, "ωB97M-V in C-PCM": 32.8}, {"member": "OH⁻", "note": "Hydrolysis. The cluster's form has OH(In) and OH(In)(In) in place of the named form's O(In)(In) and OH₂(In), since none was found that is clearly lower by ωB97M-V.", "ωB97M-V": 32.7, "PBE0-D3(BJ)": 18.9, "r²SCAN-D4": 31.3, "LC-ωPBE-D3(BJ)": 26.0, "ωB97M-V in C-PCM": 29.1}, {"member": "H₃O⁺ (hydrolysis)", "note": "Hydrolysis. The cluster's form has OH(In) and OH(In)(In) in place of the named form's O(In)(In) and OH₂(In), since none was found that is clearly lower by ωB97M-V.", "ωB97M-V": 43.7, "PBE0-D3(BJ)": 46.9, "r²SCAN-D4": 43.2, "LC-ωPBE-D3(BJ)": 44.5, "ωB97M-V in C-PCM": 40.7}, {"member": "HF", "note": "Binding first. The cluster's form has OH(In) and OH(In)(In) in place of the named form's O(In)(In) and OH₂(In), since none was found that is clearly lower by ωB97M-V.", "ωB97M-V": 38.4, "PBE0-D3(BJ)": 38.4, "r²SCAN-D4": 33.6, "LC-ωPBE-D3(BJ)": 37.0, "ωB97M-V in C-PCM": 42.5}, {"member": "F⁻", "note": "Binding first. The cluster's form has OH(In) and OH(In)(In) in place of the named form's O(In)(In) and OH₂(In), since none was found that is clearly lower by ωB97M-V.", "ωB97M-V": 38.3, "PBE0-D3(BJ)": 31.9, "r²SCAN-D4": 35.1, "LC-ωPBE-D3(BJ)": 35.8, "ωB97M-V in C-PCM": 38.3}, {"member": "HF₂⁻", "note": "Binding first. The cluster's form has OH(In) and OH(In)(In) in place of the named form's O(In)(In) and OH₂(In), since none was found that is clearly lower by ωB97M-V.", "ωB97M-V": 35.0, "PBE0-D3(BJ)": 36.7, "r²SCAN-D4": 35.4, "LC-ωPBE-D3(BJ)": 35.4, "ωB97M-V in C-PCM": 42.3}, {"member": "two HF", "note": "Binding first. Its zero leaves out the coming together of HF and HF from a dilute bath, whose free energy is +4 kJ/mol by ωB97M-V at 1 mol/L, from three waters round each. The cluster's form has OH(In) and OH(In)(In) in place of the named form's O(In)(In) and OH₂(In), since none was found that is clearly lower by ωB97M-V.", "ωB97M-V": 42.4, "PBE0-D3(BJ)": 36.8, "r²SCAN-D4": 39.5, "LC-ωPBE-D3(BJ)": 39.1, "ωB97M-V in C-PCM": 48.4}, {"member": "HF with H₃O⁺", "note": "Binding first. Its zero leaves out the coming together of HF and H₃O⁺ from a dilute bath, whose free energy is +21 kJ/mol by ωB97M-V at 1 mol/L, from three waters round each. The cluster's form has OH(In) and OH(In)(In) in place of the named form's O(In)(In) and OH₂(In), since none was found that is clearly lower by ωB97M-V. Its record lists a doubt.", "ωB97M-V": 51.1, "PBE0-D3(BJ)": 40.8, "r²SCAN-D4": 45.1, "LC-ωPBE-D3(BJ)": 43.6, "ωB97M-V in C-PCM": 67.0}, {"member": "HF₂⁻ with NH₄⁺", "note": "Binding first. Its zero leaves out the coming together of HF₂⁻ and NH₄⁺ from a dilute bath, whose free energy is +11 kJ/mol by ωB97M-V at 1 mol/L, from three waters round each. The cluster's form has OH(In) and OH(In)(In) in place of the named form's O(In)(In) and OH₂(In), since none was found that is clearly lower by ωB97M-V.", "ωB97M-V": 62.7, "PBE0-D3(BJ)": 46.2, "r²SCAN-D4": 55.7, "LC-ωPBE-D3(BJ)": 54.9, "ωB97M-V in C-PCM": 64.7}, {"member": "H₃PO₄", "note": "Binding first. The cluster's form has OH(In) and OH(In)(In) in place of the named form's O(In)(In) and OH₂(In), since none was found that is clearly lower by ωB97M-V.", "ωB97M-V": 46.1, "PBE0-D3(BJ)": 46.3, "r²SCAN-D4": 44.3, "LC-ωPBE-D3(BJ)": 49.5, "ωB97M-V in C-PCM": 41.7}, {"member": "H₂PO₄⁻", "note": "Binding first. The cluster's form has OH(In) and OH(In)(In) in place of the named form's O(In)(In) and OH₂(In), since none was found that is clearly lower by ωB97M-V.", "ωB97M-V": 43.6, "PBE0-D3(BJ)": 39.2, "r²SCAN-D4": 42.5, "LC-ωPBE-D3(BJ)": 43.6, "ωB97M-V in C-PCM": 43.0}, {"member": "H₂SO₄", "note": "Binding first. Its zero leaves out the coming together of HSO₄⁻ and H₃O⁺ from a dilute bath, whose free energy is +21 kJ/mol by ωB97M-V at 1 mol/L, from three waters round each. The cluster's form has OH(In) and OH(In)(In) in place of the named form's O(In)(In) and OH₂(In), since none was found that is clearly lower by ωB97M-V.", "ωB97M-V": 53.0, "r²SCAN-D4": 52.7, "ωB97M-V in C-PCM": 50.9}, {"member": "HCl", "note": "Binding first. Its zero leaves out the coming together of Cl⁻ and H₃O⁺ from a dilute bath, whose free energy is +22 kJ/mol by ωB97M-V at 1 mol/L, from three waters round each. The cluster's form has OH(In) and OH(In)(In) in place of the named form's O(In)(In) and OH₂(In), since none was found that is clearly lower by ωB97M-V.", "ωB97M-V": 34.5, "PBE0-D3(BJ)": 26.3, "r²SCAN-D4": 29.4, "LC-ωPBE-D3(BJ)": 30.8, "ωB97M-V in C-PCM": 38.3}, {"member": "HBr", "note": "Binding first. Its zero leaves out the coming together of Br⁻ and H₃O⁺ from a dilute bath, whose free energy is +25 kJ/mol by ωB97M-V at 1 mol/L, from three waters round each. The cluster's form has OH(In) and OH(In)(In) in place of the named form's O(In)(In) and OH₂(In), since none was found that is clearly lower by ωB97M-V. Its record lists a doubt.", "ωB97M-V": 34.8, "PBE0-D3(BJ)": 27.5, "r²SCAN-D4": 29.5, "LC-ωPBE-D3(BJ)": 32.1, "ωB97M-V in C-PCM": 38.5}, {"member": "Cl⁻", "note": "Binding first. The cluster's form has OH(In) and OH(In)(In) in place of the named form's O(In)(In) and OH₂(In), since none was found that is clearly lower by ωB97M-V. Its record lists a doubt.", "ωB97M-V": 42.1, "PBE0-D3(BJ)": 35.4, "r²SCAN-D4": 37.3, "LC-ωPBE-D3(BJ)": 41.2, "ωB97M-V in C-PCM": 41.2}, {"member": "NH₃", "note": "Binding first. The cluster's form has OH(In) and OH(In)(In) in place of the named form's O(In)(In) and OH₂(In), since none was found that is clearly lower by ωB97M-V.", "ωB97M-V": 43.6, "PBE0-D3(BJ)": 36.6, "r²SCAN-D4": 40.2, "LC-ωPBE-D3(BJ)": 40.9, "ωB97M-V in C-PCM": 47.8}, {"member": "water, helped by NH₃", "note": "Hydrolysis. The cluster's form has OH(In) and OH(In)(In) in place of the named form's O(In)(In) and OH₂(In), since none was found that is clearly lower by ωB97M-V. Its record lists a doubt.", "ωB97M-V": 34.8, "PBE0-D3(BJ)": 29.5, "r²SCAN-D4": 34.5, "LC-ωPBE-D3(BJ)": 31.9, "ωB97M-V in C-PCM": 44.8}, {"member": "NH₂OH, by its O", "note": "Binding first. The cluster's form has OH(In) and OH(In)(In) in place of the named form's O(In)(In) and OH₂(In), since none was found that is clearly lower by ωB97M-V.", "ωB97M-V": 43.2, "PBE0-D3(BJ)": 53.0, "LC-ωPBE-D3(BJ)": 49.7, "ωB97M-V in C-PCM": 52.9}, {"member": "HO₂⁻, keeping its O–O bond", "note": "Binding first. The cluster's form has OH(In) and OH(In)(In) in place of the named form's O(In)(In) and OH₂(In), since none was found that is clearly lower by ωB97M-V.", "ωB97M-V": 37.4, "PBE0-D3(BJ)": 33.2, "r²SCAN-D4": 32.9, "LC-ωPBE-D3(BJ)": 37.4, "ωB97M-V in C-PCM": 42.5}, {"member": "H₂O₂, keeping its O–O bond", "note": "Binding first. The cluster's form has OH(In) and OH(In)(In) in place of the named form's O(In)(In) and OH₂(In), since none was found that is clearly lower by ωB97M-V.", "ωB97M-V": 38.4, "PBE0-D3(BJ)": 35.5, "r²SCAN-D4": 37.0, "LC-ωPBE-D3(BJ)": 38.9, "ωB97M-V in C-PCM": 40.7}, {"member": "acetic acid", "note": "Binding first. The cluster's form has OH(In) and OH(In)(In) in place of the named form's O(In)(In) and OH₂(In), since none was found that is clearly lower by ωB97M-V.", "ωB97M-V": 37.8, "PBE0-D3(BJ)": 35.8, "r²SCAN-D4": 40.2, "LC-ωPBE-D3(BJ)": 39.5, "ωB97M-V in C-PCM": 40.0}, {"member": "oxalic acid", "note": "Binding first. The cluster's form has OH(In) and OH(In)(In) in place of the named form's O(In)(In) and OH₂(In), since none was found that is clearly lower by ωB97M-V.", "ωB97M-V": 54.3, "PBE0-D3(BJ)": 50.5, "r²SCAN-D4": 51.3, "LC-ωPBE-D3(BJ)": 56.5, "ωB97M-V in C-PCM": 56.2}]}, {"quantity": "the path's highest free energy above the separate reactants at 25 °C, in kJ/mol", "methods_and_checks": ["Each cluster is a free molecule, whose name gives the bond that breaks after a dash, or as atoms 1 and 2 of its SMILES, and one step's rate isn't a film's etch rate. The functionals' values are def2-TZVPD single points by PySCF 2.15.1, in SMD water unless another continuum is named, on B3LYP-D4's structures, which a learned potential proposed, and with B3LYP-D4's vibrations. Any CCSD(T) is Psi4 1.11's DLPNO, with MP2's correction to the basis limit and ωB97M-V's solvation. The separate reactants are the cluster alone, and the etchant with its waters, each at 1 mol/L but for water, which is pure. Every method's barrier is along the path whose top is the lowest found by ωB97M-V, though it may start from a minimum beside that path, and every method's highest free energy is on that same path, which needn't be the lowest by the other methods. These calculations missed their check against measurements. ωB97M-V's barriers are 13 kJ/mol (17%) off on average for molecules in water, and order 49 of 53 clearly different pairs rightly, but its differences are about as far off as the measured ones are large. Against films' etch rates it's 27 kJ/mol (30%) off for Si, Ge and their compounds, and 44 (54%) too low for metals' oxides. It orders only 24 of 35 clear pairs of films rightly, and wrongly makes nitride faster than silica in dilute HF, and Ge slower than Si in H₂O₂.", "A metal starts with at most four neighbours here, fewer than it has in many solids, and so may react far more easily than its film. Its levels include its uptake of water, which is taken to be fast, so they aren't like for like with a nonmetal's. It can take up only the case's own few waters, which it shares with any second metal, so it may still have too few.", {"for": ["OH⁻", "H₃O⁺ (hydrolysis)", "water, helped by NH₃"], "about": "Water's own path also runs in such a bath, so a barrier above water's doesn't mean that this etchant slows the step."}, {"for": ["two HF", "HF with H₃O⁺", "HF₂⁻ with NH₄⁺", "H₂SO₄", "HCl", "HBr"], "about": "The etchant's parts start together, and the cost of bringing them together from a dilute bath is left out."}], "members": [{"member": "water", "ωB97M-V": -19.2, "PBE0-D3(BJ)": -12.3, "r²SCAN-D4": -34.3, "LC-ωPBE-D3(BJ)": -15.5, "ωB97M-V in C-PCM": -40.6}, {"member": "OH⁻", "ωB97M-V": -36.1, "PBE0-D3(BJ)": -28.9, "r²SCAN-D4": -44.2, "LC-ωPBE-D3(BJ)": -27.7, "ωB97M-V in C-PCM": -69.0}, {"member": "H₃O⁺ (hydrolysis)", "ωB97M-V": -52.9, "PBE0-D3(BJ)": -34.5, "r²SCAN-D4": -58.8, "LC-ωPBE-D3(BJ)": -43.6, "ωB97M-V in C-PCM": -77.9}, {"member": "HF", "ωB97M-V": -44.8, "PBE0-D3(BJ)": -20.4, "r²SCAN-D4": -52.5, "LC-ωPBE-D3(BJ)": -30.8, "ωB97M-V in C-PCM": -64.8}, {"member": "F⁻", "ωB97M-V": -7.8, "PBE0-D3(BJ)": 2.8, "r²SCAN-D4": -22.8, "LC-ωPBE-D3(BJ)": 3.8, "ωB97M-V in C-PCM": -42.1}, {"member": "HF₂⁻", "ωB97M-V": -24.5, "PBE0-D3(BJ)": -4.9, "r²SCAN-D4": -41.7, "LC-ωPBE-D3(BJ)": -9.6, "ωB97M-V in C-PCM": -56.7}, {"member": "two HF", "ωB97M-V": -82.7, "PBE0-D3(BJ)": -60.7, "r²SCAN-D4": -90.0, "LC-ωPBE-D3(BJ)": -72.7, "ωB97M-V in C-PCM": -102.1}, {"member": "HF with H₃O⁺", "ωB97M-V": -102.8, "PBE0-D3(BJ)": -73.1, "r²SCAN-D4": -105.8, "LC-ωPBE-D3(BJ)": -91.5, "ωB97M-V in C-PCM": -121.3}, {"member": "HF₂⁻ with NH₄⁺", "ωB97M-V": -53.2, "PBE0-D3(BJ)": -41.4, "r²SCAN-D4": -67.3, "LC-ωPBE-D3(BJ)": -47.4, "ωB97M-V in C-PCM": -69.8}, {"member": "H₃PO₄", "ωB97M-V": -80.2, "PBE0-D3(BJ)": -68.9, "r²SCAN-D4": -92.2, "LC-ωPBE-D3(BJ)": -74.7, "ωB97M-V in C-PCM": -96.6}, {"member": "H₂PO₄⁻", "ωB97M-V": -56.3, "PBE0-D3(BJ)": -40.6, "r²SCAN-D4": -69.9, "LC-ωPBE-D3(BJ)": -50.1, "ωB97M-V in C-PCM": -80.1}, {"member": "H₂SO₄", "ωB97M-V": -107.1, "r²SCAN-D4": -106.4, "LC-ωPBE-D3(BJ)": -94.6, "ωB97M-V in C-PCM": -136.1}, {"member": "HCl", "ωB97M-V": -89.7, "PBE0-D3(BJ)": -66.2, "r²SCAN-D4": -89.3, "LC-ωPBE-D3(BJ)": -78.6, "ωB97M-V in C-PCM": -118.2}, {"member": "HBr", "ωB97M-V": -87.3, "PBE0-D3(BJ)": -63.8, "r²SCAN-D4": -85.1, "LC-ωPBE-D3(BJ)": -75.8, "ωB97M-V in C-PCM": -114.3}, {"member": "Cl⁻", "ωB97M-V": -8.4, "PBE0-D3(BJ)": -2.5, "r²SCAN-D4": -25.3, "LC-ωPBE-D3(BJ)": 0.3, "ωB97M-V in C-PCM": -43.6}, {"member": "NH₃", "ωB97M-V": -22.0, "PBE0-D3(BJ)": -10.0, "r²SCAN-D4": -29.9, "LC-ωPBE-D3(BJ)": -13.8, "ωB97M-V in C-PCM": -46.7}, {"member": "water, helped by NH₃", "ωB97M-V": -17.5, "PBE0-D3(BJ)": -14.4, "r²SCAN-D4": -37.4, "LC-ωPBE-D3(BJ)": -16.9, "ωB97M-V in C-PCM": -34.8}, {"member": "NH₂OH, by its O", "ωB97M-V": -23.0, "PBE0-D3(BJ)": -2.9, "LC-ωPBE-D3(BJ)": -12.7, "ωB97M-V in C-PCM": -40.4}, {"member": "HO₂⁻, keeping its O–O bond", "ωB97M-V": -29.6, "PBE0-D3(BJ)": -18.5, "r²SCAN-D4": -46.2, "LC-ωPBE-D3(BJ)": -18.4, "ωB97M-V in C-PCM": -60.2}, {"member": "H₂O₂, keeping its O–O bond", "ωB97M-V": -14.6, "PBE0-D3(BJ)": -5.1, "r²SCAN-D4": -32.8, "LC-ωPBE-D3(BJ)": -7.4, "ωB97M-V in C-PCM": -33.1}, {"member": "acetic acid", "ωB97M-V": -54.6, "PBE0-D3(BJ)": -37.6, "r²SCAN-D4": -65.2, "LC-ωPBE-D3(BJ)": -46.9, "ωB97M-V in C-PCM": -68.9}, {"member": "oxalic acid", "ωB97M-V": -90.4, "PBE0-D3(BJ)": -73.7, "r²SCAN-D4": -98.4, "LC-ωPBE-D3(BJ)": -81.9, "ωB97M-V in C-PCM": -85.7}]}, {"quantity": "the free energy of the whole reaction with the neutral reagent, between separate molecules with no explicit water at 25 °C, in kJ/mol", "methods_and_checks": ["Each cluster is a free molecule, whose name gives the bond that breaks after a dash, or as atoms 1 and 2 of its SMILES, and one step's rate isn't a film's etch rate. The functionals' values are def2-TZVPD single points by PySCF 2.15.1, in SMD water unless another continuum is named, on B3LYP-D4's structures, which a learned potential proposed, and with B3LYP-D4's vibrations. Any CCSD(T) is Psi4 1.11's DLPNO, with MP2's correction to the basis limit and ωB97M-V's solvation. The separate reactants are the cluster alone, and the etchant with its waters, each at 1 mol/L but for water, which is pure.", "Against eight measured equilibria, ωB97M-V's net reactions are 28 kJ/mol (109%) too favourable for the four in which HF replaces a borate's OH, and 6 (47%) off on average for the rest.", {"for": ["HF"], "about": "Against the NBS tables (Wagman et al., J. Phys. Chem. Ref. Data 11, Suppl. 2, 1982), ωB97M-V in SMD hydrates a lone HF 14 kJ/mol (43%) too weakly, and a water 4 kJ/mol (16%) too strongly, which by itself makes the side with HF too high."}], "members": [{"member": "water", "note": "The form of [OH][In]([OH])(<-[OH2])[O][In]([OH])([OH])<-[OH2] that is used has OH(In) and OH(In)(In) in place of the named form's O(In)(In) and OH₂(In), since none was found that is clearly lower by ωB97M-V.", "ωB97M-V": 30.0, "PBE0-D3(BJ)": 34.8, "r²SCAN-D4": 37.1, "LC-ωPBE-D3(BJ)": 31.7, "CCSD(T)": 29.2, "ωB97M-V in C-PCM": 39.4}, {"member": "HF", "note": "The form of [OH][In]([OH])(<-[OH2])[O][In]([OH])([OH])<-[OH2] that is used has OH(In) and OH(In)(In) in place of the named form's O(In)(In) and OH₂(In), since none was found that is clearly lower by ωB97M-V.", "ωB97M-V": -11.5, "PBE0-D3(BJ)": -5.7, "r²SCAN-D4": -6.1, "LC-ωPBE-D3(BJ)": -12.0, "CCSD(T)": -9.9, "ωB97M-V in C-PCM": -0.2}, {"member": "H₃PO₄", "note": "The form of [OH][In]([OH])(<-[OH2])[O][In]([OH])([OH])<-[OH2] that is used has OH(In) and OH(In)(In) in place of the named form's O(In)(In) and OH₂(In), since none was found that is clearly lower by ωB97M-V.", "ωB97M-V": -13.1, "PBE0-D3(BJ)": -11.2, "r²SCAN-D4": -7.9, "LC-ωPBE-D3(BJ)": -13.2, "CCSD(T)": -13.7, "ωB97M-V in C-PCM": 2.3}, {"member": "H₂SO₄", "note": "The form of [OH][In]([OH])(<-[OH2])[O][In]([OH])([OH])<-[OH2] that is used has OH(In) and OH(In)(In) in place of the named form's O(In)(In) and OH₂(In), since none was found that is clearly lower by ωB97M-V. The form of O=S(=O)(O)[O][In]([OH])([OH])<-[OH2] that is used has O(S) and OH₂(In) in place of the named form's OH(In) and OH(S), since none was found that is clearly lower by ωB97M-V.", "ωB97M-V": -54.8, "PBE0-D3(BJ)": -53.3, "r²SCAN-D4": -46.9, "LC-ωPBE-D3(BJ)": -56.5, "CCSD(T)": -53.7, "ωB97M-V in C-PCM": -23.2}, {"member": "HCl", "note": "The form of [OH][In]([OH])(<-[OH2])[O][In]([OH])([OH])<-[OH2] that is used has OH(In) and OH(In)(In) in place of the named form's O(In)(In) and OH₂(In), since none was found that is clearly lower by ωB97M-V.", "ωB97M-V": -58.9, "PBE0-D3(BJ)": -58.3, "r²SCAN-D4": -52.1, "LC-ωPBE-D3(BJ)": -55.4, "CCSD(T)": -59.2, "ωB97M-V in C-PCM": -49.1}, {"member": "HBr", "note": "The form of [OH][In]([OH])(<-[OH2])[O][In]([OH])([OH])<-[OH2] that is used has OH(In) and OH(In)(In) in place of the named form's O(In)(In) and OH₂(In), since none was found that is clearly lower by ωB97M-V.", "ωB97M-V": -72.5, "PBE0-D3(BJ)": -73.7, "r²SCAN-D4": -66.1, "LC-ωPBE-D3(BJ)": -69.1, "CCSD(T)": -73.2, "ωB97M-V in C-PCM": -63.8}, {"member": "NH₃", "note": "The form of [OH][In]([OH])(<-[OH2])[O][In]([OH])([OH])<-[OH2] that is used has OH(In) and OH(In)(In) in place of the named form's O(In)(In) and OH₂(In), since none was found that is clearly lower by ωB97M-V. The form of [NH2][In]([OH])([OH])<-[OH2] that is used has NH₃(In) and OH(In) in place of the named form's NH₂(In) and OH₂(In), since none was found that is clearly lower by ωB97M-V.", "ωB97M-V": -3.6, "PBE0-D3(BJ)": -2.0, "r²SCAN-D4": 3.2, "LC-ωPBE-D3(BJ)": -6.9, "CCSD(T)": -5.3, "ωB97M-V in C-PCM": 4.2}, {"member": "NH₂OH, by its O", "note": "The form of [OH][In]([OH])(<-[OH2])[O][In]([OH])([OH])<-[OH2] that is used has OH(In) and OH(In)(In) in place of the named form's O(In)(In) and OH₂(In), since none was found that is clearly lower by ωB97M-V. The form of N[O][In]([OH])([OH])<-[OH2] that is used has NH₃(O) and OH(In) in place of the named form's NH₂(O) and OH₂(In), since none was found that is clearly lower by ωB97M-V.", "ωB97M-V": 20.5, "PBE0-D3(BJ)": 19.5, "r²SCAN-D4": 20.6, "LC-ωPBE-D3(BJ)": 17.6, "CCSD(T)": 19.2, "ωB97M-V in C-PCM": 23.8}, {"member": "H₂O₂, keeping its O–O bond", "note": "The form of [OH][In]([OH])(<-[OH2])[O][In]([OH])([OH])<-[OH2] that is used has OH(In) and OH(In)(In) in place of the named form's O(In)(In) and OH₂(In), since none was found that is clearly lower by ωB97M-V.", "ωB97M-V": 43.7, "PBE0-D3(BJ)": 47.5, "r²SCAN-D4": 45.9, "LC-ωPBE-D3(BJ)": 47.7, "CCSD(T)": 43.4, "ωB97M-V in C-PCM": 53.2}, {"member": "acetic acid", "note": "The form of [OH][In]([OH])(<-[OH2])[O][In]([OH])([OH])<-[OH2] that is used has OH(In) and OH(In)(In) in place of the named form's O(In)(In) and OH₂(In), since none was found that is clearly lower by ωB97M-V.", "ωB97M-V": 8.5, "PBE0-D3(BJ)": 9.1, "r²SCAN-D4": 11.6, "LC-ωPBE-D3(BJ)": 8.7, "CCSD(T)": 9.0, "ωB97M-V in C-PCM": 16.0}, {"member": "oxalic acid", "note": "The form of [OH][In]([OH])(<-[OH2])[O][In]([OH])([OH])<-[OH2] that is used has OH(In) and OH(In)(In) in place of the named form's O(In)(In) and OH₂(In), since none was found that is clearly lower by ωB97M-V.", "ωB97M-V": -10.2, "PBE0-D3(BJ)": -9.4, "r²SCAN-D4": -6.4, "LC-ωPBE-D3(BJ)": -9.5, "CCSD(T)": -10.6, "ωB97M-V in C-PCM": 0.1}], "agreement": {"margin": 4.0, "all methods": {"on_each_member's_sign": {"agree": 7, "disagree": 1, "too_close_to_tell": 3}, "on_each_pair's_order": {"agree": 48, "disagree": 0, "too_close_to_tell": 7}}, "PBE0-D3(BJ) against ωB97M-V": {"on_each_member's_sign": {"agree": 10, "disagree": 0, "too_close_to_tell": 1}, "on_each_pair's_order": {"agree": 51, "disagree": 0, "too_close_to_tell": 4}, "mean_difference": 1.75, "mean_absolute_difference_as_percent_of_the_mean_size": 7.2, "mean_absolute_difference_in_changes_between_members_as_percent_of_their_mean_size": 5.9}, "r²SCAN-D4 against ωB97M-V": {"on_each_member's_sign": {"agree": 10, "disagree": 0, "too_close_to_tell": 1}, "on_each_pair's_order": {"agree": 52, "disagree": 0, "too_close_to_tell": 3}, "mean_difference": 4.98, "mean_absolute_difference_as_percent_of_the_mean_size": 16.7, "mean_absolute_difference_in_changes_between_members_as_percent_of_their_mean_size": 6.3}, "LC-ωPBE-D3(BJ) against ωB97M-V": {"on_each_member's_sign": {"agree": 10, "disagree": 0, "too_close_to_tell": 1}, "on_each_pair's_order": {"agree": 50, "disagree": 0, "too_close_to_tell": 5}, "mean_difference": 0.455, "mean_absolute_difference_as_percent_of_the_mean_size": 6.7, "mean_absolute_difference_in_changes_between_members_as_percent_of_their_mean_size": 6.8}, "CCSD(T) against ωB97M-V": {"on_each_member's_sign": {"agree": 10, "disagree": 0, "too_close_to_tell": 1}, "on_each_pair's_order": {"agree": 52, "disagree": 0, "too_close_to_tell": 3}, "mean_difference": -0.264, "mean_absolute_difference_as_percent_of_the_mean_size": 2.8, "mean_absolute_difference_in_changes_between_members_as_percent_of_their_mean_size": 2.6}, "ωB97M-V in C-PCM against ωB97M-V": {"on_each_member's_sign": {"agree": 7, "disagree": 0, "too_close_to_tell": 4}, "on_each_pair's_order": {"agree": 51, "disagree": 0, "too_close_to_tell": 4}, "mean_difference": 11.3, "mean_absolute_difference_as_percent_of_the_mean_size": 38.1, "mean_absolute_difference_in_changes_between_members_as_percent_of_their_mean_size": 15.4}}}]}